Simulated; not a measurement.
{"formula": "Cs2SrNpO6", "space_group": "Fm-3m", "property": "Bader charges", "method": {"name": "r²SCAN, with Bader's analysis of the density", "program": "our DFT code", "known_error": "In our tests on over 100 crystals, our DFT code's and VASP's mean charges of an element differed by 0.01 e in the median, and by about 0.3 e at most, in perchlorates, where our DFT code's match a calculation with all the electrons."}, "notes": ["A Bader charge is not an oxidation state: in a salt it's usually smaller, and in an alloy it also counts how the atoms share the space.", "Our own script averages the atoms' charges, and gives any maximum of the density on a bond between two like atoms of a non-metal or metalloid to those atoms.", "Electrons between the atoms, as in an electride, count as an atom's unless the density has a maximum there.", "The values leave out spin–orbit coupling.", "The remaining notes are on the crystal's structure and ground state.", "Without a U, r²SCAN can turn an insulating oxide or halide with moments into a metal.", "r²SCAN can give a metal moments that are too large, or that the real one lacks, and can choose the wrong order."], "caution": "The crystal's structure or ground state is in some doubt; see the notes after the results.", "structure": {"cell": {"a": 9.04}, "sites": [["Cs", "8c", 0.25, 0.25, 0.25], ["Sr", "4a", 0, 0, 0], ["Np", "4b", 0.5, 0.5, 0.5], ["O", "24e", 0.2795, 0, 0]], "relaxed_in": "r²SCAN", "starting_structure": "a calculated one from the Alexandria database"}, "values": {"mean_charges_e": {"Cs": 0.86, "Sr": 1.65, "Np": 2.91, "O": -1.05}, "mean_basin_volumes_Å3": {"Cs": 30.9, "Sr": 17.2, "Np": 12.8, "O": 15.5}}, "ground_state": {"method": "r²SCAN", "program": "our DFT code", "energy_above_hull_meV_per_atom": 95, "magnetic_order": "ferromagnetic", "kind_of_order_is_decided_in_this_method": false}, "notes_on_the_results": {"notes": ["The remaining notes are on the crystal's structure and ground state.", "The magnetic order is undecided, since the lowest states are too close to rank with confidence.", "Spin–orbit coupling takes the ground state's density of states at the Fermi level from 1.06 to 0.79 per eV per atom. So large a change may come from a sharp peak, and is then unreliable."]}, "run_times": {"this_property": ["Our DFT code, r²SCAN single point with Bader charges (10 atoms, 8×8×8 k-mesh, spin-polarised): 48 s on 4 vCPUs (Intel Xeon)."]}}